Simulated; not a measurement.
{"formula": "Sr3CaO4", "space_group": "Cmmm", "property": "doping limits", "method": {"name": "r²SCAN supercells of the charged native defects, at one k-point, corrected for their size, and set against HSE06's band edges", "program": "VASP 6.6.1, with our DFT code for the band edges and the permittivity, and pydefect 0.10.1 for the correction", "known_error": "Where two crystals' limits differed by 0.75 eV or more, the one with the lower value had reached the higher measured carrier density in 26 of 26 p-type pairs, mostly against three oxides, and 36 of 47 n-type ones, and in wide gaps the limits can be too hopeful by 0.7 eV or more."}, "notes": ["The limits are from vacancies of Sr, Ca and O; interstitial Sr, Ca and O; the antisites O on Sr, O on Ca, Sr on O and Ca on O. Net charges are in brackets, with any spin. With its electrons paired, each is taken at its usual charges, or, if it has none, at growing charges of both signs, up to one that is too great for it, and beyond 4 only as far as its ions' full charges lead. Unpaired electrons are tried where one of those states has a level for them. A listed state needn't be the defect's stable one anywhere in the gap, and at a high charge may include carriers that the host traps beside it. The supercell has 48 atoms, and its images lie 9.5 Å apart. There, at one mean-value k-point, away from Γ, VASP relaxed 87 defect structures with PBEsol, and then, with r²SCAN, each defect's best at each charge that it held. A relaxation stops, often at its first step in the second functional, once it is predicted to gain under 4 meV more in the first or 8 meV in the second, and that gain is counted. One that runs out of steps may have up to 50 meV left. The size correction (after Kumagai and Oba) uses a static permittivity of 17.9 to 18.6 by axis.", "A limit is the Fermi level at which the first of these native defects costs nothing, and says nothing of whether a dopant dissolves or is shallow.", "The remaining notes are on the crystal's structure and ground state.", "The gap in r²SCAN is typically 20 to 30% too narrow, by our tests."], "caution": "Some of these results are doubtful; see the notes after them.", "structure": {"cell": {"a": 7.181, "b": 10.146, "c": 3.587}, "sites": [["Sr", "2a", 0, 0, 0], ["Sr", "4f", 0.25, 0.25, 0.5], ["Ca", "2b", 0.5, 0, 0], ["O", "4h", 0.2589, 0, 0.5], ["O", "4i", 0, 0.2551, 0]], "relaxed_in": "r²SCAN", "starting_structure": "a calculated one from the Alexandria database"}, "values": {"host_band_gap_eV": 4.81, "p_type_limit_above_valence_band_eV": 0.19, "n_type_limit_below_conduction_band_eV": 0.02, "growth_for_these_limits": "the best for each doping", "are_only_lower_bounds": true}, "ground_state": {"method": "r²SCAN", "program": "our DFT code", "energy_above_hull_meV_per_atom": 27, "magnetic_order": "none"}, "notes_on_the_results": {"notes": ["Aligned by the mean electrostatic potential, HSE06's valence-band top lies 0.75 eV below r²SCAN's, and its conduction-band bottom 0.32 eV above r²SCAN's, whose gap is 3.74 eV with the supercell's settings. The chemical potentials are bounded by the crystal's competing phases, calculated in our DFT code with r²SCAN at 0 K, and by O₂ at 1000 K and 1 bar, with free energies from CODATA and the NIST-JANAF tables. Any lower form of its own formula is ignored. These energies put the crystal 27 meV per atom above its competing phases of other formulas, which is within the functional's error, so it is taken as level with them, which narrows the chemical potentials' range or fixes them.", "p-type limit: 0.19 eV, counted from the valence-band top into the gap. With the Fermi level there, the O vacancy (2+) costs nothing. This is with chemical potentials, counted from the elements at 0 K, of −4.85 eV for Sr, −5.34 eV for Ca and −1.10 eV for O, in equilibrium with O₂ gas at 1000 K and 1 bar, solid CaO from the Materials Project and solid SrO from the Materials Project.", "In that growth, with the Fermi level at the valence-band top, the formation energies, in the order in which the donors would pin it, are −0.38 eV for the O vacancy (2+), 2.99 eV for Ca on O (4+), 3.05 eV for Sr on O (4+), 1.99 eV for interstitial Ca (2+), 4.27 eV for Sr on O (3+, spin 1/2), 4.53 eV for Ca on O (3+, spin 1/2), 3.08 eV for interstitial Sr (2+), 1.95 eV for the O vacancy (+, spin 1/2), 4.18 eV for O on Ca (2+), 7.52 eV for Ca on O (2+), 7.85 eV for Sr on O (2+) and 4.31 eV for O on Ca (+, spin 1/2). For a lower form of Sr on O (4+) there is only a rough estimate from PBEsol, by which it would pin the Fermi level later. Around the O vacancy (2+), its nearest Ca (at first 2.48 Å away) moves about 0.25 Å outwards, and its 5 nearest Sr (at first 2.54 to 2.59 Å away) move about 0.15 Å outwards.", "n-type limit: 0.02 eV, counted from the conduction-band bottom into the gap. With the Fermi level there, the Sr vacancy (2−) costs nothing. The mean of this limit and that from DD-RSH-CAM's edge is too near zero to tell whether n-type doping is hindered. This is with chemical potentials, counted from the elements at 0 K, of 0.00 eV for Sr, −0.49 eV for Ca and −5.95 eV for O, in equilibrium with elemental Sr, solid CaO from the Materials Project and solid SrO from the Materials Project.", "In that growth, with the Fermi level at the conduction-band bottom, the formation energies, in the order in which the acceptors would pin it, are −0.04 eV for the Sr vacancy (2−), 0.51 eV for the Ca vacancy (2−), 3.38 eV for O on Sr (4−), 4.06 eV for O on Ca (4−), 2.80 eV for interstitial O (2−), 4.67 eV for O on Sr (3−, spin 1/2), 5.58 eV for O on Ca (3−, spin 1/2), 10.94 eV for Ca on O (4−), 11.00 eV for Sr on O (4−), 6.01 eV for O on Sr (2−), 9.74 eV for Ca on O (3−, spin 1/2), 9.95 eV for Sr on O (3−, spin 1/2), 6.74 eV for O on Ca (2−), 4.08 eV for the Ca vacancy (−, spin 1/2), 8.80 eV for Sr on O (2−), 4.98 eV for interstitial O (−, spin 1/2), 10.44 eV for Ca on O (2−), 9.68 eV for O on Sr (−, spin 1/2) and 10.15 eV for O on Ca (−, spin 1/2). Where a defect costs more at a greater charge, by these energies it never takes that charge with the Fermi level in the gap. Around the Sr vacancy (2−), its 6 nearest O (at first 2.58 Å away) move about 0.2 Å outwards.", "HSE06 often falls short in a gap this wide. DD-RSH-CAM, a hybrid whose exact exchange follows the crystal's screening in r²SCAN, puts the band edges 6.4 eV apart, by our DFT code and without spin–orbit coupling. In oxides that is often 0.5 eV or more too wide. With its edges in place of HSE06's, the same defects would give a p-type limit of 1.26 eV and an n-type limit of 0.56 eV. In our tests on four oxides and nitrides, published n-type limits lay within about 0.2 eV of DD-RSH-CAM's, and three p-type ones between the two hybrids'.", "O on Sr (2+), O on Sr (+), O on Ca (4+), O on Ca (3+) and the Sr vacancy (−) are left out, since each doesn't hold that charge here, and takes electrons from the valence band or from distant atoms. Sr on O (−) and Ca on O (−) are left out, since each doesn't hold that charge here, and gives electrons to the conduction band or to distant atoms. Whether a defect holds a charge was tested only in PBEsol or r²SCAN, so a state that is left out might be held with the Fermi level between r²SCAN's band edge and HSE06's. Both limits lie beyond r²SCAN's own band edges, so such a state could pin the Fermi level sooner. A hole or an electron in a wide orbital that is made of a band's own states is taken to move with that band's edge from r²SCAN to HSE06. The formation energies above include that change, which is 0.64 eV for Sr on O (2−).", "A self-trapped hole in the perfect crystal, which isn't counted here, costs nothing with the Fermi level 0.36 eV above the valence-band top, so by this method it pins the Fermi level there first."]}, "run_times": {"this_property": ["Our DFT code, r²SCAN single point (8 atoms, 80 k-points): 5 s on 4 vCPUs (AMD EPYC).", "Our DFT code, HSE06 single point with band energies, 2 runs (8 atoms, 54 k-points, bands at 1 k-point): 17 to 18 s each on 16 vCPUs (AMD EPYC).", "Our DFT code, r²SCAN single point with band energies (8 atoms, 128 k-points, bands at 4 k-points): 6 s on 4 vCPUs (AMD EPYC).", "Our DFT code, r²SCAN DFPT Γ-point phonons, permittivity and Born charges with their ground state (8 atoms, 80 k-points, further k-points of its own for the field's response): 9 s on 16 vCPUs (AMD EPYC).", "pydefect, finite-size charge corrections, 120 runs: 1 to 4 s each on 4 vCPUs, summing to 4.3 min.", "Our DFT code, r²SCAN DFPT permittivity and Born charges with their ground state (8 atoms, 80 k-points, further k-points of its own for the field's response): 17 s on 4 vCPUs (AMD EPYC).", "Our DFT code, RPA@r²SCAN dielectric matrix at one q-point with its ground state (8 atoms, 9 k-points, 1,173 empty bands, 150 eV screening cutoff): 17 s on 16 vCPUs (AMD EPYC).", "Our DFT code, DD-RSH-CAM single point (8 atoms, 54 k-points): 18 s on 16 vCPUs (AMD EPYC).", "Our DFT code, DD-RSH-CAM's screened stand-in single point with band energies, 2 runs (8 atoms, 54 k-points, bands at 1 k-point): 23 to 26 s each on 16 vCPUs (AMD EPYC).", "Its runs, timed or not, include those on the perfect crystal, and any on an element, but not those behind its hull of competing phases."]}}